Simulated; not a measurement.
{"step": "cyclo[CH(Si)CHCHCHCH]* → (Cp)* + Si*", "abbreviations": {"Cp": "cyclopentadienyl, C5H5"}, "face": "Mo₅Si₃(110)", "about": "Part of a network of reactions for the thermal atomic layer deposition of Mo5Si3 on itself. The slab was cut from the crystal at rev-vdW-DF2's lattice (a = 9.661, c = 4.905 Å), and is 6.8 Å thick, with its lowest 39% of atoms held and Si outermost. In rev-vdW-DF2 it had the lowest surface energy of 18 endings of 3 low-index faces that aren't polar, each in its smallest cell, at chemical potentials midway between those of the film's equilibria with its two neighbouring solids. In rev-vdW-DF2's tests of this slab with Cl, CO and an adatom, a finer k-mesh than the energies' moved an energy of adsorption by up to 0.01 eV (0.7%), a wider cell (where the site was the same) by 0.010 eV (0.5%), and more held layers by 0.11 eV (5.8%), where the percentages are of those energies' mean size.", "method": "Plane-wave PAW DFT in our DFT code. rev-vdW-DF2 made the structures and vibrations, from starts that learned potentials proposed, and r²SCAN+rVV10, optB88-vdW and RPBE are single points on those structures. optB88-vdW is close kin to rev-vdW-DF2, so their agreement shows little, and RPBE has no dispersion, so it binds large fragments too weakly. A star marks what is adsorbed. Each fragment is alone in its cell on a clean face, where a film that grows is crowded and rough. Energies are electronic, with no zero-point energy unless they say so. The slab is Mo30Si24, with its lowest 21 atoms held, in a cell of 1.01 nm² by 25 Å, with a dipole correction. Its k-mesh is 2×2 shifted for structures and 3×3 for energies, which are extrapolated from a Gaussian smearing of 0.2 eV. Each energy had a search for lower electronic states. rev-vdW-DF2's also tested for a magnet, and the other methods have spin only where it found one. Wavenumbers are with the slab held still, so by the reduced mass the stretch of a bond to one of its atoms is too low, by up to about half where that atom is much the lighter. Reactants and products are each at their lowest found, and apart, from runs that aren't among those timed here. Atoms count as bonded within 1.22 times the sum of their covalent radii plus 0.1 Å, and hollows of different stacking aren't told apart.", "search": "The learned potential PET-MAD began 18 scans and 40 guesses with the bonds half made, and refined the lowest, which it also tried at 24 other places. Another learned potential climbed from 32 copies of the lowest tops. DFT tried 2 of the lowest paths, and a lower one may exist. Moves between sites and conformers are taken to be faster than the step. One calculator jumped between all these structures, which is the likely cause of any warning on its trajectory's energy.", "known_errors": ["Against 15 barriers of small molecules on Ru, Rh, Ir and NiAl, derived from measurements (three are those of functionals that match molecular beams, one of them RPBE), the mean absolute error was 0.41 eV (46% of the mean size) in rev-vdW-DF2, 0.50 (55%) in r²SCAN+rVV10, 0.35 (39%) in optB88-vdW and 0.16 (18%) in RPBE. On average rev-vdW-DF2 put the 7 from the gas 0.56 eV (77%) too low, the 5 splittings on the surface 0.29 eV (31%) too low and the 3 recombinations 0.28 eV (22%) too high. In rev-vdW-DF2, 29 differences between them of over 0.2 eV (0.87 on average) were 58% off, and 86% had the right sign. So rev-vdW-DF2 missed our pass mark (0.2 eV and 25%, with differences under 50% off and 85% right in sign). RPBE met it. Trends between faces are barely tested. No measured case had a halogen, a precursor or a large ligand, or was on Mo or a silicide.", "A random 162 steps were searched again on PET-MAD alone, about three times as hard and from another seed. In rev-vdW-DF2 its top was over 0.1 eV lower (about 14% of a typical barrier) in 24, and that much higher in 11. Only 10 of the lower ones were converged saddles that lead to the products, and those were at most 0.5 eV lower.", "As a test of the program alone, VASP made r²SCAN+rVV10 single points on the same structures for 1099 steps of smaller fragments without spin. Its barriers differed from our DFT code's by a mean 0.004 eV (0.6% of their mean size), and by at most 0.03."], "outcome": "The top is a saddle that was converged on DFT's forces, with a negative curvature along its mode. DFT relaxations from its two sides gave the structures before and after it. Those could stop at 0.05 eV/Å, so either may be a shelf and no true minimum.", "top_above_the_reactants_eV": {"rev-vdW-DF2": 0.9, "r²SCAN+rVV10": 0.93, "optB88-vdW": 0.96, "RPBE": 0.85, "range": "0.11 eV, 12% of their mean size (0.06 eV without RPBE)"}, "reaction_energy_eV": {"rev-vdW-DF2": 0.48, "r²SCAN+rVV10": 0.52, "optB88-vdW": 0.53, "RPBE": 0.56, "range": "0.08 eV, 15% of their mean size (0.05 eV without RPBE)", "signs": "agree"}, "rates": {"about": "By transition-state theory, at kT/h over the highest in free energy of the top and the two sides, with no tunnelling, diffusion or count of equivalent paths. Where two fragments meet, a constant is per site, and is to be multiplied by both coverages. The adsorbate's atoms vibrate harmonically on a rigid slab, with imaginary modes and those under 50 cm⁻¹ raised to that, which understates the entropy of what is loosely bound.", "°C": [200, 300, 400], "forward": {"rev-vdW-DF2_zero_point_change_to_the_top_eV": -0.04, "rev-vdW-DF2_prefactor_over_the_top_at_300_°C_per_s": "1.5e+13", "log10_rate_constant_per_s": {"rev-vdW-DF2": [4.0, 5.6, 6.8], "r²SCAN+rVV10": [3.7, 5.4, 6.6], "optB88-vdW": [3.3, 5.1, 6.3], "RPBE": [4.4, 6.0, 7.1], "range": [1.1, 0.9, 0.8], "range_without_RPBE": [0.7, 0.5, 0.5]}}, "backward": {"rev-vdW-DF2_zero_point_change_to_the_top_eV": -0.01, "rev-vdW-DF2_prefactor_over_the_top_at_300_°C_per_s": "6.9e+12", "log10_rate_constant_per_s": {"rev-vdW-DF2": [8.5, 9.2, 9.8], "r²SCAN+rVV10": [8.6, 9.3, 9.9], "optB88-vdW": [8.3, 9.1, 9.7], "RPBE": [9.8, 10.4, 10.7], "range": [1.5, 1.3, 1.0], "range_without_RPBE": [0.3, 0.2, 0.2]}}}, "in_rev-vdW-DF2": {"apart": {"cyclo[CH(Si)CHCHCHCH]*": "Si to 2 Mo and 1 Si; C to 1 Si (×2)", "(Cp)*": "C to 1 Si (×2); C to 1 Mo", "Si*": "Si to 3 Mo and 3 Si"}, "along_the_path": {"before": {"eV_against_the_top_on_the_structures_mesh": -0.64, "parting_Si1–C2_Å": 1.96, "bonded": "Si to 2 Mo and 3 Si; C to 1 Si (×2); C to 1 Mo (×2)"}, "top": {"eV_against_the_top_on_the_structures_mesh": 0.0, "parting_Si1–C2_Å": 2.6, "bonded": "Si to 3 Mo and 3 Si; C to 1 Si (×2)"}, "after": {"eV_against_the_top_on_the_structures_mesh": -0.1, "parting_Si1–C2_Å": 3.21, "bonded": "Si to 3 Mo and 3 Si; C to 1 Si"}}, "at_the_top": {"bonds_to_the_slab_Å": {"Si1–Si(s)": [2.37, 2.44, 2.5], "Si1–Mo(s)": [2.88, 2.94, 3.01], "C4–Si(s)": [2.04], "C6–Si(s)": [1.95]}, "own_bonds_Å": {"C2–C4": 1.47, "C4–C6": 1.54, "C6–C8": 1.49, "C2–C10": 1.42, "C8–C10": 1.37}, "bader_charge_e": -0.95, "bader_charges_e": {"Si1": -0.03, "C2": -0.09, "C4": -0.46, "C6": -0.56, "C8": -0.06, "C10": -0.01}, "work_function_eV": {"clean": 4.92, "with_it": 4.11}, "d_band_centre_of_the_bonded_atoms_when_clean_eV": -0.35, "largest_move_of_a_slab_atom_Å": 0.17, "wavenumbers_cm-1": "95i 87 108 144 183 240 257 290 326 556 635 724 747 773 796 869 902 920 938 982 1013 1045 1090 1167 1221 1294 1372 1463 2932 3022 3099 3113 3124", "structure_Å": "Si1 0.00 0.00 0.72; C2 1.63 -0.10 2.74; H3 0.99 0.59 3.28; C4 2.85 0.31 2.03; H5 3.35 1.24 2.35; C6 3.72 -0.95 1.93; H7 4.67 -0.89 2.49; C8 2.81 -2.03 2.39; H9 3.07 -3.09 2.36; C10 1.65 -1.51 2.90; H11 0.82 -2.09 3.31; Mo(s) 0.69 0.64 -2.07; Si(s) -1.00 -1.26 -1.02; Mo(s) -1.84 1.42 -0.98; Mo(s) 1.67 -1.81 -1.00; Si(s) 2.34 0.61 0.08; Si(s) 0.56 2.28 0.05; Si(s) 4.11 -1.22 0.04"}}, "run_times": ["a search for a fragment's poses with the learned potential PET-MAD (65 atoms): 889 s on 16 vCPUs (Intel Xeon).", "a search for a step's saddles with the learned potential PET-MAD (65 atoms): 1,117 s on 16 vCPUs (AMD EPYC).", "rev-vdW-DF2 search for a saddle and its ends in our DFT code, with the learned potential PET-MAD choosing the steps, 2 runs (65 atoms): 308 to 569 s each on 16 vCPUs (AMD EPYC, Intel Xeon).", "rev-vdW-DF2 relaxation of a slab in our DFT code (54 atoms): 20 s on 16 vCPUs (AMD EPYC).", "rev-vdW-DF2 single point on a slab in our DFT code, with a search for lower electronic states, 3 runs (54 to 65 atoms): 17 to 183 s each on 16 vCPUs (AMD EPYC, Intel Xeon).", "r²SCAN+rVV10 single point on a slab in our DFT code, with a search for lower electronic states, 2 runs (54 to 65 atoms): 51 to 191 s each on 16 vCPUs (AMD EPYC, Intel Xeon).", "optB88-vdW single point on a slab in our DFT code, with a search for lower electronic states, 2 runs (54 to 65 atoms): 41 to 44 s each on 16 vCPUs (AMD EPYC, Intel Xeon).", "RPBE single point on a slab in our DFT code, with a search for lower electronic states, 2 runs (54 to 65 atoms): 34 to 41 s each on 16 vCPUs (Intel Xeon).", "searches for saddles and their ends with a learned potential, and not DFT (65 atoms): 25 s on one shared H100.", "rev-vdW-DF2 force constants of an adsorbate by finite differences in our DFT code, 2 runs (65 atoms): 315 to 482 s each on 16 vCPUs (AMD EPYC)."]}